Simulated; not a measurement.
{"formula": "CoMn4O8", "space_group": "C2/m", "property": "surface energy and work function", "of": {"face": "(1 0 0)", "terminations": ["2 O, with CoMn2 at 0.20 Å beneath it as cut", "2 O, with 2 Mn at 0.14 Å beneath it as cut"]}, "method": {"name": "r²SCAN on a slab", "program": "dft", "known_error": "In our r²SCAN tests on four faces of Fe and Ni, work functions were 0.25 to 1.0 eV too low, and Fe's mean surface energy matched measurement; other magnets' are untested."}, "notes": ["The slab was started in the crystal's magnetic order, and no other was tried at the face.", "The surface stress is rough: in our test on one face of a metal, it went from 0.8 to 1.9 N/m with the mesh and the thickness.", "The moments are sizes, for each element's outermost atoms, however deep those lie. Each is within a sphere whose radius is about 0.4 of its atom's shortest bond, so a change in that bond at the face changes the value by that alone.", "The cut breaks 11.9 Mn–O (1.90 to 2.22 Å) and 3.0 Co–O (1.92 Å) bonds per nm², for the two new faces together.", "The slab's two sides differ, so its energy and stress are their means, and any pair of numbers is in the order of the terminations.", "In r²SCAN+U (U = 2.3 eV on Co and 1.7 eV on Mn) the crystal is a metal. Here it's relaxed and cut without the U, which our slabs keep only for closed shells, or for magnets with a clear gap. The slab's d or f electrons may still have settled in other orbitals than the crystal's, which isn't checked directly.", "The slab's atoms weren't shaken in DFT, so any distortion that orders the orbitals at the face may have been missed. In our tests with a U on six faces whose ions have a choice of orbitals, shaking lowered two surface energies, by 12 and 23%.", "The slab is bare and stoichiometric. A learned potential (PET-OMat) chose its cut and starting positions, from which r²SCAN relaxed it, with its middle held. A reconstruction may have been missed, and no other thickness was tried.", "The remaining notes are on the crystal's structure and ground state.", "A non-collinear magnetic order, of which none was calculated, may be lower.", "Without a U, r²SCAN can turn an insulating oxide or halide with moments into a metal.", "r²SCAN can give a metal moments that are too large, or that the real one lacks, and can choose the wrong order."], "structure": {"cell": {"a": 9.891, "b": 5.746, "c": 5.853, "beta": 122.23}, "sites": [["Co", "2a", 0, 0, 0], ["Mn", "2b", 0, 0.5, 0], ["Mn", "2c", 0, 0, 0.5], ["Mn", "4e", 0.25, 0.25, 0], ["O", "4i", 0.229, 0, 0.1922], ["O", "4i", 0.2622, 0, 0.7946], ["O", "8j", 0.0237, 0.2324, 0.7898]], "relaxed_in": "r²SCAN", "starting_structure": "a calculated one from the Alexandria database", "slab": {"atoms": 39, "thickness_A": 12.6, "surface_cell": {"a": 5.75, "b": 5.85, "gamma": 90.0}}}, "values": {"mean_surface_energy_J_per_m2": 1.02, "work_function_eV": [4.28, 5.86], "mean_tensile_surface_stress_averaged_over_directions_N_per_m": 2.4, "outer_atoms_move_out_from_slab_middle_A": [{"O": 0.0}, {"O": {"least": -0.17, "greatest": 0.36}}], "moment_within_spheres_of_topmost_atoms_μB": [{"Mn": 3.67}, {"Mn": 2.84}], "their_moment_within_spheres_in_the_crystal_μB": [{"Mn": {"least": 3.59, "greatest": 3.92}}, {"Mn": 2.45}]}, "ground_state": {"method": "r²SCAN", "program": "dft", "energy_above_hull_meV_per_atom": 76, "magnetic_order": "ferrimagnetic"}, "run_times": {"this_property": ["The learned potential PET-OMat, first guess at the structure, which DFT may not use (13 atoms): 9 s on 4 vCPUs (AMD EPYC).", "The learned potential PET-OMat, screening and relaxations of candidate slabs, 3 runs (at most 96 atoms): from 1.7 min (1 face) to 5.5 min (12 faces) on 16 vCPUs (AMD EPYC), summing to 11 min.", "r²SCAN relaxation in a fixed cell, 4 runs (spin-polarised, cell with vacuum): from 3.7 min (78 atoms, 28 k-points, 6 steps) to 10 min (39 atoms, 49 k-points, 7 steps) on 16 vCPUs, summing to 23 min.", "r²SCAN single point, 8 runs (spin-polarised): from 51 s (13 atoms, 1,400 k-points) to 7.1 min (78 atoms, 60 k-points, cell with vacuum) on 16 vCPUs, summing to 26 min.", "Together these used 16 vCPU-hours.", "These runs were for 4 cuts of its faces together."]}}